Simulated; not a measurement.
{"formula": "TaReSi", "space_group": "P-62m", "property": "orbital make-up of the electronic states", "method": {"name": "r²SCAN, with Löwdin's projections of the states", "program": "our DFT code", "known_error": "In our tests on 61 crystals, our DFT code and VASP agreed within 0.05 eV on a centre and 1 point on a share nine times in ten, but another choice of orbitals often changes a share by 10 to 60% of itself, and typically moves a centre by 0.1 eV, or by 0.3 for an early metal's d and 0.7 for a metal's p."}, "notes": ["Our DFT code projects the states on free atoms' orbitals, made orthogonal by Löwdin's method, and our own script averages over energy, so counts and shares are approximate.", "A shell's centre is the mean energy of the middle 80% of its filled states, over all its element's atoms, and its marks are the means around their 10% and 90% points. Its count includes its share of the bonds, so a formally empty shell has one too.", "Energies are from the Fermi level, and states are counted down to −12 eV, or −17 for Ta 5d and Si 3p. A shell may have gaps between its marks, so its centre is a mean and needn't be a level. Weight in a distant band can pull a mark far out, and the centre too.", "Densities of states are of both spins, and are converged to about 5%, except beside narrow peaks and in dips. Those at the Fermi level are averaged over about 0.1 eV, so beside a steep edge they take in its tail.", "The rest of the states lies in shells that aren't named, such as most elements' outer s, or in no orbital, as between the atoms. Most metals' empty p shells aren't projected on, so their neighbours' counts and shares take in part of that weight.", "These states are calculated without spin–orbit coupling, which would split Re 5d and Ta 5d.", "The remaining notes are on the crystal's structure and ground state.", "A real form can lie above another if it is made at high pressure or temperature. DFT can also misrank two forms, as r²SCAN puts rutile above anatase, and hcp Co above bcc."], "caution": "The crystal's structure or ground state is in some doubt; see the notes after the results.", "values": {"filled_shells": {"Ta 5d": {"electrons_per_atom": 4.1, "centre_eV": -3.79, "lower_mark_eV": -7.6, "upper_mark_eV": -1.0}, "Re 5d": {"electrons_per_atom": 6.2, "centre_eV": -3.7, "lower_mark_eV": -6.8, "upper_mark_eV": -1.5}, "Si 3p": {"electrons_per_atom": 2.9, "centre_eV": -5.23, "lower_mark_eV": -7.8, "upper_mark_eV": -2.5}}, "states_at_the_fermi_level_per_eV_per_atom": 0.73, "mean_states_per_eV_per_atom_in_ranges_from_the_fermi_level": {"−1.5 to 0 eV": 0.26, "−0.3 to 0 eV": 0.52, "0 to 0.3 eV": 0.57, "0 to 1.5 eV": 0.81}, "shares_at_the_fermi_level_percent": {"Ta 5d": 49, "Re 5d": 41, "Si 3p": 4, "the rest": 6}, "states_at_the_fermi_level_per_eV_per_atom_of_its_element": {"Ta 5d": 1.07, "Re 5d": 0.9, "Si 3p": 0.093}}, "structure": {"cell": {"a": 6.83, "c": 3.283}, "sites": [["Ta", "3f", 0.4008, 0, 0], ["Re", "3g", 0.7404, 0, 0.5], ["Si", "1a", 0, 0, 0], ["Si", "2d", "1/3", "2/3", 0.5]], "relaxed_in": "r²SCAN", "starting_structure": "a calculated one from the Materials Project"}, "ground_state": {"method": "r²SCAN", "program": "our DFT code", "energy_above_hull_meV_per_atom": 22, "magnetic_order": "none"}, "notes_on_the_results": {"notes": ["Within 1.5 eV of the Fermi level the density of states, per eV and atom and averaged over about 0.1 eV, is highest (1.08) at +1.40 eV. Within 1.5 eV of the Fermi level it is lowest (0.13) at −0.80 eV.", "The remaining notes are on the crystal's structure and ground state.", "The crystal lies 22 meV per atom above another structure of this formula, one from the Materials Project in space group Ima2."]}, "run_times": {"this_property": ["Our DFT code, r²SCAN single point with density of states (9 atoms, 396 k-points, 2,420-point k-mesh for the density of states): 74 s on 4 vCPUs (AMD EPYC)."]}}